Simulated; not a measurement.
{"formula": "KHgSb", "space_group": "P6_3/mmc", "property": "electric field gradients and quadrupole couplings", "method": {"name": "r²SCAN+rVV10", "program": "dft", "known_error": "These runs use's own PAW data, which differ from the ground state's."}, "notes": ["The gradients are for atoms at rest. Vzz is the tensor's principal value of largest size. A coupling is the size of eQVzz/h, for the isotope's tabulated quadrupole moment Q (Stone, IAEA, INDC(NDS)-0833, 2021).", "Spin–orbit coupling is left out, which can move the gradients at and beside Hg and Sb. In our tests it moved some heavy elements' by next to nothing, and Bi's in Bi₂Se₃ by over half.", "We haven't compared a gradient at Hg with measurement, so the known error doesn't cover it.", "The remaining notes are on the crystal's structure and ground state.", "The ground state's two gaps alone don't show whether spin–orbit coupling has inverted the bands."], "caution": "Some of these results are doubtful; see the notes after them.", "values": {"sites": {"K": {"Vzz_1e21_V_per_m2": 0.08, "asymmetry": 0.0, "isotope": "39K", "quadrupole_coupling_size_MHz": 0.113, "highest_NQR_line_MHz": 0.056}, "Hg": {"Vzz_1e21_V_per_m2": 44.6, "asymmetry": 0.0, "Vzz_axis": "along c", "isotope": "201Hg", "quadrupole_coupling_size_MHz": 417, "highest_NQR_line_MHz": 208}, "Sb": {"Vzz_1e21_V_per_m2": -34.0, "asymmetry": 0.0, "isotope": "121Sb", "quadrupole_coupling_size_MHz": 447, "highest_NQR_line_MHz": 134}}}, "structure": {"cell": {"a": 4.823, "c": 9.941}, "sites": [["K", "2a", 0, 0, 0], ["Hg", "2c", "1/3", "2/3", 0.25], ["Sb", "2d", "1/3", "2/3", 0.75]], "relaxed_in": "r²SCAN+rVV10", "starting_structure": "a calculated one from the Materials Project"}, "ground_state": {"method": "r²SCAN+rVV10", "program": "dft", "energy_above_hull_meV_per_atom": 0, "magnetic_order": "none"}, "notes_on_the_results": {"notes": ["At K and Sb, a coarser mesh of k-points may change the gradient by up to a quarter, or by 0.04 × 10²¹ V/m² where it is small.", "The remaining notes are on the crystal's structure and ground state.", "The ground state's bands, in r²SCAN+rVV10, touch or overlap only slightly, and that functional can close a real gap."]}, "run_times": {"this_property": ["r²SCAN+rVV10 single point with electric field gradients (6 atoms, 2,601 k-points): 84 s on 4 vCPUs (Intel Xeon).", "r²SCAN+rVV10 single point with electric field gradients on a coarser k-mesh as a check (6 atoms, 1,183 k-points): 18 s on 4 vCPUs (Intel Xeon).", "Together these used 6.8 vCPU-minutes."]}}